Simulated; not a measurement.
{"formula": "RuC4O4", "space_group": "Ibam", "property": "spin–orbit splittings at the band edges", "method": {"name": "r²SCAN with spin–orbit coupling", "program": "dft", "known_error": "In our tests on 11 semiconductors with no atom heavier than tellurium, r²SCAN's split-off energies were typically 5% under the measured ones (in Carrier and Wei, arXiv:cond-mat/0403409), while its gaps are usually too narrow, and its spin splittings have had only one test against measurement (Sakano et al., arXiv:1205.3005)."}, "notes": ["The bands, and so the gap, were made self-consistent with spin–orbit coupling, with no atom moved.", "The crystal has an inversion, which with time reversal keeps every level twofold, so no band's spins are split.", "Coordinates of k are in the reciprocal axes of the conventional cell.", "The remaining notes are on the crystal's structure and ground state.", "The gap in r²SCAN+rVV10 is typically 20 to 30% too narrow, by our tests."], "values": {"r²SCAN_gap_without_the_coupling_eV": 2.45, "r²SCAN_gap_with_the_coupling_eV": 2.45, "valence_top_at": "near k = (0.38, 0, 0)", "conduction_bottom_at": "zone-boundary point k = (0, 1, 0)", "valence_spin_splitting_meV": 0, "valence_spin_splitting_coefficient_α_eV_Å": 0, "conduction_spin_splitting_meV": 0, "conduction_spin_splitting_coefficient_α_eV_Å": 0}, "structure": {"cell": {"a": 6.768, "b": 13.975, "c": 5.726}, "sites": [["Ru", "4c", 0, 0, 0], ["C", "8j", 0.1211, 0.1257, 0], ["C", "8j", 0.2578, 0.9403, 0], ["O", "8j", 0.0904, 0.4045, 0], ["O", "8j", 0.1923, 0.1998, 0]], "relaxed_in": "r²SCAN+rVV10", "starting_structure": "a calculated one from the Materials Project"}, "ground_state": {"method": "r²SCAN+rVV10", "program": "dft", "energy_above_hull_meV_per_atom": 230, "magnetic_order": "none"}, "notes_on_the_results": {"notes": ["Without the coupling, neither edge is a threefold level that lies clear of the other bands, so no split-off energy is given."]}, "run_times": {"this_property": ["r²SCAN single point, 2 runs (18 atoms): 6 s (32 k-points) and 21 s (147 k-points) on 4 vCPUs.", "r²SCAN single point with band energies (18 atoms, 32 k-points, bands at 62 k-points): 7 s on 16 vCPUs (AMD EPYC).", "r²SCAN single point with band energies (18 atoms, 32 k-points, bands at 15 k-points): 20 s on 4 vCPUs (Intel Xeon).", "r²SCAN+SOC single point with band energies (18 atoms, 32 k-points, with a search for the band edges over many further k-points): 10 s on 16 vCPUs (AMD EPYC).", "Together these used 7.7 vCPU-minutes."]}}